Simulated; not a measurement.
{"formula": "RbTlCu2Cl4", "space_group": "I222", "property": "band gap", "method": {"name": "HSE06, without phonons or spin–orbit coupling, but for the values that name the coupling", "program": "dft", "known_error": "In our tests on ten halides of Tl or Pb, HSE06 without spin–orbit coupling missed the measured gap by 0.3 eV on average, either way."}, "notes": ["HSE06's band edges were sought on its k-mesh, at points where the ground state's bands lie at or near their edges, and where its own levels pointed to a narrower gap. So a place that symmetry doesn't fix is usually taken from those bands, and is only rough.", "The change that spin–orbit coupling makes to the gap is from HSE06 made self-consistent with it.", "In our tests on five halides of Tl or Pb, HSE06's gap with the coupling was 0.4 to 1.0 eV narrower than the measured one.", "Coordinates of k are in the reciprocal axes of the conventional cell.", "The remaining notes are on the crystal's structure and ground state.", "r²SCAN binds monovalent Cu in halides too weakly against divalent Cu and the metal, by 0.3 to 0.5 eV for each Cu atom in our tests against measurement. So it makes the real CuCl, CuBr and CuI unstable, and halides with less Cu too stable."], "structure": {"cell": {"a": 7.411, "b": 7.558, "c": 7.564}, "sites": [["Rb", "2a", 0, 0, 0], ["Tl", "2c", 0, 0, 0.5], ["Cu", "4j", 0, 0.5, 0.1831], ["Cl", "8k", 0.1996, 0.3037, 0.7742]], "relaxed_in": "r²SCAN+rVV10", "starting_structure": "a calculated one from the Alexandria database"}, "values": {"band_gap_eV": 4.01, "gap_type": "indirect", "valence_top_at": "zone-boundary point k = (0, 0, 1)", "conduction_bottom_at": "Γ", "least_direct_gap_eV": 4.25, "least_direct_gap_at": "near k = (0.17, 0, 0.73)", "band_gap_with_spin_orbit_eV": 3.44, "gap_type_with_spin_orbit": "indirect, but nearly direct", "least_direct_gap_with_spin_orbit_eV": 3.47}, "ground_state": {"method": "r²SCAN+rVV10", "program": "dft", "energy_above_hull_meV_per_atom": 39, "band_gap_eV": 2.78, "band_gap_with_spin_orbit_eV": 2.38, "magnetic_order": "none"}, "run_times": {"this_property": ["HSE06 single point with band energies, 2 runs (8 atoms): 12 s (3×3×3 k-mesh, bands at 3 k-points) and 25 s (45 k-points, bands at 7 k-points) on 16 vCPUs (AMD EPYC).", "HSE06+SOC single point with band energies (8 atoms, 3×3×3 k-mesh, bands at 3 k-points): 84 s on 16 vCPUs (AMD EPYC).", "Together these used 32 vCPU-minutes."]}}